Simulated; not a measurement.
{"formula": "VMo2Ir3", "space_group": "Pmmm", "property": "electric field gradients and quadrupole couplings", "method": {"name": "r²SCAN", "program": "our DFT code", "known_error": "In our tests on 74 crystals, 83 quadrupole couplings of various elements lay typically 10% from the measured ones, and within 25% four times in five, though small ones can be far off."}, "notes": ["The gradients are for atoms at rest. Vzz is the tensor's principal value of largest size. A coupling is the size of eQVzz/h, for the isotope's tabulated quadrupole moment Q (Stone, IAEA, INDC(NDS)-0833, 2021). A site's number counts its element's sites in the structure's order. The gradients are calculated with harder PAW data than usual, which can change the gradients at elements other than Ir by about a tenth.", "Spin–orbit coupling is left out, which can move the gradients at and beside Ir. In our tests it moved some heavy elements' by next to nothing, and Bi's in Bi₂Se₃ by over half."], "caution": "Some of these results are doubtful; see the notes after them.", "structure": {"cell": {"a": 2.744, "b": 3.837, "c": 8.211}, "sites": [["V", "1a", 0, 0, 0], ["Mo", "2q", 0, 0, 0.3312], ["Ir", "1h", 0.5, 0.5, 0.5], ["Ir", "2t", 0.5, 0.5, 0.1631]], "relaxed_in": "r²SCAN", "starting_structure": "a calculated one from the Alexandria database"}, "values": {"sites": {"V": {"Vzz_1e21_V_per_m2": -1.51, "asymmetry": 0.91, "isotope": "51V", "quadrupole_coupling_size_MHz": 1.9, "highest_NQR_line_MHz": 0.37}, "Mo": {"Vzz_1e21_V_per_m2": -0.94, "asymmetry": 0.76, "isotope": "95Mo", "quadrupole_coupling_size_MHz": 0.501, "highest_NQR_line_MHz": 0.138}}}, "ground_state": {"method": "r²SCAN", "program": "our DFT code", "energy_above_hull_meV_per_atom": 39, "magnetic_order": "none"}, "notes_on_the_results": {"notes": ["At Ir1, a coarser mesh of k-points changes the gradient by 11%.", "By Löwdin's projections, Ir1's d orbitals hold 7.87 electrons, and dxy + dx²−y² − (dxz + dyz)/2 − dz² is 0.00, with z along the axis of Vzz; Ir2's d orbitals hold 7.89 electrons, and dxy + dx²−y² − (dxz + dyz)/2 − dz² is 0.00, with z along the axis of Vzz. These counts move charge from anions to cations, so they compare only between sites with like neighbours, and to about 0.03 electron. A positive imbalance makes Vzz more positive, but uneven p orbitals, which aren't counted, often outweigh it.", "The gradient at Ir1 and Ir2 is less sure than the known error says. In our repeats of gradients over 0.3 × 10²¹ V/m² that passed our other checks, our DFT code's and VASP's sizes differed by over a quarter at 17 of 48 sites of Ni and 12 of 44 of Ir, against 4% of all others.", "At V and Mo, a coarser mesh of k-points may change the gradient by up to a quarter, or by 0.04 × 10²¹ V/m² where it is small.", "Where the asymmetry is near 1, Vzz's sign and axis say little."]}, "run_times": {"this_property": ["Our DFT code, r²SCAN single point with electric field gradients (6 atoms, 4,410 k-points, 800 eV cutoff): 61 s on 16 vCPUs (AMD EPYC).", "Our DFT code, r²SCAN single point with electric field gradients (6 atoms, 2,184 k-points, 800 eV cutoff): 2.4 min on 4 vCPUs (AMD EPYC).", "Our DFT code, r²SCAN single point (6 atoms, 990 k-points): 25 s on 4 vCPUs (AMD EPYC).", "Together these used 27 vCPU-minutes."]}}